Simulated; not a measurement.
{"formula": "TbFe3(BO3)4", "space_group": "R32", "property": "effective masses", "method": {"name": "r²SCAN+U without spin–orbit coupling or phonons, as the bare bands' conductivity masses, averaged over each edge's carriers at 300 K", "program": "Our DFT code and BoltzTraP2 26.3.1"}, "notes": ["A carrier's mass is the harmonic mean over directions.", "The distance to the next band is the least at one k-point, among the states within 0.1 eV of the edge.", "Real 4f levels, which are left out, can lie within the gap, and then take the place of a band edge.", "The moments are held in their order, which a real crystal may have lost at 300 K. Another order, even of nearly the same energy, can halve or double a heavy mass.", "These masses can depend strongly on the U, and with the same U two codes differed by a quarter in one of our tests. Real carriers in such a crystal may hop as small polarons, which are left out.", "The remaining notes are on the crystal's structure and ground state.", "Tb is calculated as trivalent, with its 4f electrons held in the core, so their moment and levels are left out. Its PAW file is pslibrary's, regenerated with an added f projector that was set by agreement with VASP.", "Tb's filled 4f level can really lie above the anions' bands, and narrow the gap greatly.", "In our tests on oxides, the gap in r²SCAN with a U missed measured ones by 0.5 eV on average, and was about as often too wide as too narrow.", "r²SCAN+U can choose the wrong magnetic order, or give one to a crystal that really has none."], "caution": "Some of these results are doubtful; see the notes after them.", "structure": {"cell": {"a": 9.56, "c": 7.58}, "sites": [["Tb", "3a", 0, 0, 0], ["Fe", "9d", 0.4518, 0, 0], ["B", "3b", 0, 0, 0.5], ["B", "9e", 0.5504, 0, 0.5], ["O", "9e", 0.1438, 0, 0.5], ["O", "9e", 0.4069, 0, 0.5], ["O", "18f", 0.0231, 0.8133, 0.1812]], "relaxed_in": "r²SCAN+U (U = 2.5 eV on Fe)", "starting_structure": "a calculated one from the Materials Project"}, "values": {"electron_mass_mₑ": 29, "electron_masses_by_direction_mₑ": {"in the ab plane": 30, "along c": 28}, "electron_density_of_states_mass_mₑ": 20, "effective_density_of_conduction_states_at_300_K_per_cm3": 2.3e+21, "distance_to_the_next_conduction_band_of_its_spin_eV": 0.0, "hole_mass_mₑ": 3.6, "hole_masses_by_direction_mₑ": {"in the ab plane": 3.2, "along c": 4.6}, "hole_density_of_states_mass_mₑ": 3.6, "effective_density_of_valence_states_at_300_K_per_cm3": 1.7e+20, "distance_to_the_next_valence_band_of_its_spin_eV": 0.15}, "ground_state": {"method": "r²SCAN+U", "program": "our DFT code", "energy_above_hull_meV_per_atom": 19, "magnetic_order_without_4f_moments": "antiferromagnetic"}, "notes_on_the_results": {"notes": ["The magnetic cell is twice as large as the crystal's primitive cell. That folds the bands, so the next band can be the same one, brought from another wavevector."], "on_the_method": {"known_error": "We have no test on magnets or on bands as narrow as its electrons' and holes', whose masses depend strongly on the functional and the U, and whose real carriers often hop as small polarons."}}, "run_times": {"this_property": ["Our DFT code, r²SCAN+U single point with band energies, 5 runs (40 atoms, 108 k-points, spin-polarised): from 39 s (bands at 26 k-points) to 4.4 min (bands at 320 k-points) on 16 vCPUs (AMD EPYC), summing to 13 min.", "BoltzTraP2, band interpolation and Boltzmann transport (40 atoms, 32 bands, 256 irreducible k-points): 9 s on 4 vCPUs (AMD EPYC).", "Together these used 3.4 vCPU-hours."]}}